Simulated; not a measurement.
{"formula": "K3Sc3HfS8", "space_group": "R-3m", "property": "band gap", "method": {"name": "HSE06, without phonons or spin–orbit coupling, but for the values that name the coupling", "program": "dft", "known_error": "In our tests on 150 semiconductors to which it gave 1 to 4 eV, HSE06 missed the measured gap by 0.3 eV on average, and was up to about 1 eV too narrow in ionic ones."}, "notes": ["The change that spin–orbit coupling makes to the gap is from HSE06 made self-consistent with it."], "values": {"band_gap_eV": 2.55, "gap_type": "direct", "valence_top_at": "Γ", "conduction_bottom_at": "Γ", "least_direct_gap_eV": 2.55, "band_gap_with_spin_orbit_eV": 2.5, "least_direct_gap_with_spin_orbit_eV": 2.5}, "structure": {"cell": {"a": 7.529, "c": 22.228}, "sites": [["K", "9d", 0.5, 0, 0.5], ["Sc", "9e", 0.5, 0, 0], ["Hf", "3a", 0, 0, 0], ["S", "6c", 0, 0, 0.2698], ["S", "18h", 0.1644, 0.8356, 0.0634]], "relaxed_in": "r²SCAN", "starting_structure": "a calculated one from the Alexandria database"}, "ground_state": {"method": "r²SCAN", "program": "dft", "energy_above_hull_meV_per_atom": 1, "band_gap_eV": 1.92, "band_gap_with_spin_orbit_eV": 1.88, "magnetic_order": "none"}, "run_times": {"this_property": ["HSE06 single point with band energies (15 atoms, 25 k-points, bands at 2 k-points): 13 s on 16 vCPUs (AMD EPYC).", "HSE06 single point (15 atoms, 16 k-points): 6 s on 16 vCPUs (AMD EPYC).", "HSE06+SOC single point (15 atoms, 16 k-points): 32 s on 16 vCPUs (AMD EPYC).", "Together these used 14 vCPU-minutes."]}}